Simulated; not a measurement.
{"material": "amorphous SiO₂/largely crystalline HfO₂ with an oxide layer of 50% B and 50% Y", "family": "dipole layers between amorphous silica and largely crystalline hafnia", "design": {"dopant": "B", "codopant": "Y", "share": 50}, "added_cations_1e14_per_cm2": {"B": 3.63, "Y": 3.63}, "method": "Learned potentials made this structure. NEP89 quenched the two films, and PET-MAD relaxed them, and then, with every mass set to 25 u, melted the middle of the stack at 5000 K, held it at 3200 K for 4.5 ps, cooled it to 1400 K in 9 ps and then to 100 K, and relaxed it. r²SCAN at 500 eV (PAW, Γ point, dipole correction) then relaxed it for up to 12 steps, towards 0.12 eV/Å. Atoms tagged 0 stayed where the potentials put them, and those tagged 2 moved as one body. The undoped stacks' and crystalline oxides' values were calculated beforehand in the DFT code, with the same PAW files. A threshold shift is the vacuum step of a blank, which is the same stack with a layer of HfO₂, less this stack's.", "check_against_measurements": "This method missed its check: for six elements, differences between mean shifts were 0.32 V off, where 0.25 was allowed and predicting no change gives 0.44. That supports a large change's direction, and not its size. The other quantities are unchecked. No measured shift was compared for B. Measured with Y alone, in other stacks: −0.14 V for 0.1 nm of its oxide, and −0.22 V for 0.7 nm (Zheng et al., IEEE Transactions on Electron Devices, 2022).", "limits": "There is no silicon channel, gate metal or fixed charge, and the layer was put at the interface by hand. The potentials have no explicit long-range electrostatics. PET-MAD's energies favour large dipoles more than r²SCAN's do, so it probably exaggerates differences between layers. The slab's free faces can set its gap. The melt's height is fixed by an assumed volume for each oxide, which the added thickness mostly repeats.", "note": "This is one small glass. Its step scatters from glass to glass by 0.6 to 1.2 V, depending on the layer, so only the mean of many is a prediction. A state's shares are as the DFT code divides it among the atoms, and another division would give other shares.", "zero_of_the_shifts": "The blank only adds HfO₂ to HfO₂, which should shift nothing, yet its vacuum step lies 0.26 ± 0.05 V from that of the stack with no layer, for an unknown cause. So the zero of these shifts is unsure by about that much, and those from the blank were mostly more negative than the measured ones. This layer's mean shift is negative from the blank and positive from the stack with no layer, so the calculation doesn't show which way it moves a threshold.", "threshold_shift_of_all_cells_V": {"mean": -0.194, "standard_error": 0.08, "cells": 128, "mean_from_the_stack_with_no_layer": 0.071}, "r2SCAN": {"vacuum_step_hafnia_less_silica_eV": -1.828, "slab_gap_eV": 3.932, "highest_filled_state_shares": {"O": 0.94, "Si": 0.0, "Hf": 0.01, "Y": 0.02, "B": 0.03}, "lowest_empty_state_shares": {"O": 0.39, "Si": 0.0, "Hf": 0.61, "Y": 0.0, "B": 0.0}, "threshold_shift_V": 0.148, "largest_force_left_eV_per_angstrom": 0.296, "dopants": {"B": {"effective_coordination_number": 2.98, "oxygen_bond_angstrom": 1.376, "share_of_its_oxygens_on_Si": 0.27, "share_of_its_oxygens_on_Hf": 0.55}, "Y": {"effective_coordination_number": 5.43, "oxygen_bond_angstrom": 2.278, "share_of_its_oxygens_on_Si": 0.11, "share_of_its_oxygens_on_Hf": 0.84}}, "Si_O_Si_bridges": 43, "oxygens_on_one_Si": 10, "O_O_bonds": 0}, "structure_from_the_learned_potentials": {"cell_angstrom": [10.5, 10.5, 29.0], "elements": "O O Si O O Si O Si Si O O O Si O O O O O O O O O O Si O O O O O Si Si O Si Si O O O O Si O O O O Si Si O Si Si Si O O Si Si O Si O O O Si O O O Si O Si O O Si O O O Si O O Hf O O O Hf O Hf O O O O O O Hf O O Hf O O O O O Hf O Hf O Hf O Hf O Hf Hf O Hf Hf Hf O Hf O O Hf O O Hf O Hf O Hf O O O O O O O O Hf Hf O Hf O O O O Hf O Hf O O O Y Y O B O O B B O Y O O O O O O O B Y O", "tags": "10111001000001111011110001100110010111100010001010000010110100100001101012122121121112211211112112221122221222212121212211221221111211122221121211111111111111111111", "positions_angstrom": [[5.333, 2.31, 15.155], [4.267, 9.809, 8.785], [3.784, 0.256, 12.049], [0.22, 2.451, 18.158], [0.022, 2.46, 13.026], [1.011, 0.326, 6.737], [6.202, 9.382, 6.864], [6.89, 0.025, 12.018], [4.406, 6.244, 7.206], [1.91, 1.123, 5.636], [3.037, 5.492, 7.597], [6.726, 3.792, 5.176], [10.164, 8.204, 6.625], [1.194, 6.415, 9.864], [9.717, 4.761, 13.543], [3.868, 1.479, 13.065], [8.509, 3.472, 11.484], [7.624, 4.59, 7.595], [2.055, 8.894, 10.309], [5.303, 10.128, 12.002], [2.72, 2.974, 14.681], [3.171, 0.653, 10.571], [8.337, 10.475, 7.855], [10.288, 6.881, 9.166], [7.386, 8.302, 8.903], [1.853, 3.886, 9.294], [7.742, 9.309, 11.343], [5.408, 3.419, 7.458], [9.9, 5.67, 8.16], [2.203, 8.361, 11.877], [3.904, 1.814, 14.654], [10.489, 1.35, 7.443], [3.357, 1.663, 6.162], [1.65, 4.969, 10.451], [8.288, 2.269, 6.523], [0.404, 4.466, 11.293], [3.018, 4.966, 11.304], [3.509, 7.396, 11.954], [7.763, 7.96, 10.431], [9.252, 4.658, 5.672], [2.946, 2.609, 7.444], [0.332, 9.541, 6.011], [7.493, 0.29, 13.519], [2.288, 4.052, 7.772], [7.985, 3.82, 6.204], [8.599, 2.178, 9.159], [7.664, 2.646, 10.396], [4.647, 9.438, 7.243], [2.768, 10.06, 9.388], [0.233, 6.815, 5.99], [1.908, 10.267, 7.962], [6.268, 4.406, 8.448], [8.918, 1.454, 7.761], [4.84, 5.424, 5.84], [2.784, 4.549, 15.064], [10.433, 8.205, 8.239], [7.434, 6.731, 13.139], [6.523, 3.688, 9.86], [7.622, 9.087, 7.518], [9.217, 7.215, 10.344], [4.16, 0.255, 6.39], [5.475, 5.844, 8.415], [9.887, 3.73, 12.258], [4.175, 7.852, 6.996], [10.364, 5.351, 6.628], [8.543, 8.26, 6.465], [1.026, 4.237, 6.771], [3.8, 5.876, 12.39], [5.384, 5.627, 12.488], [4.233, 2.712, 5.246], [7.011, 1.358, 11.099], [5.255, 3.833, 5.862], [7.983, 4.259, 19.912], [6.642, 0.802, 23.763], [6.637, 2.711, 19.662], [6.645, 4.301, 23.773], [1.391, 0.8, 23.764], [8.232, 9.874, 18.404], [2.686, 9.542, 23.395], [2.702, 9.696, 12.708], [6.884, 6.039, 19.654], [9.412, 2.55, 22.004], [5.865, 0.829, 20.033], [0.293, 9.868, 17.822], [8.04, 2.235, 18.256], [9.084, 7.802, 23.816], [6.69, 6.048, 21.812], [4.146, 4.583, 18.244], [5.438, 4.358, 20.126], [6.687, 9.552, 21.806], [1.549, 6.074, 19.669], [3.814, 4.667, 16.276], [2.843, 9.343, 17.833], [0.265, 7.876, 20.002], [6.691, 2.558, 21.81], [0.965, 7.635, 12.641], [9.413, 4.356, 18.431], [1.439, 6.046, 21.812], [2.689, 2.546, 23.397], [6.643, 7.803, 23.765], [9.245, 0.778, 17.515], [1.16, 4.871, 15.259], [7.938, 9.548, 23.39], [4.159, 9.544, 22.004], [0.025, 0.8, 22.29], [7.939, 2.548, 23.394], [5.418, 6.164, 18.218], [7.939, 6.049, 23.397], [2.688, 6.044, 23.399], [0.024, 7.799, 22.291], [3.832, 7.796, 23.822], [6.745, 9.42, 19.675], [3.837, 4.294, 23.824], [2.454, 2.333, 17.602], [5.273, 7.796, 22.294], [2.759, 7.946, 20.049], [4.161, 6.046, 22.011], [10.271, 3.233, 14.879], [1.391, 7.796, 23.767], [0.028, 4.299, 22.294], [5.44, 9.395, 18.14], [1.545, 9.632, 19.627], [9.083, 0.796, 23.815], [9.41, 9.55, 21.998], [5.463, 7.796, 20.19], [3.831, 0.791, 23.817], [1.441, 2.556, 21.81], [2.857, 0.801, 19.667], [2.727, 4.193, 19.638], [0.32, 0.783, 20.203], [4.116, 7.836, 18.605], [5.278, 4.298, 22.298], [0.202, 5.91, 18.199], [1.617, 2.442, 19.771], [5.376, 2.865, 18.006], [4.164, 2.548, 22.01], [1.437, 9.547, 21.808], [9.087, 4.297, 23.817], [5.273, 0.796, 22.292], [0.247, 4.232, 20.149], [0.265, 6.635, 14.277], [1.394, 4.298, 23.772], [9.199, 3.821, 16.463], [9.411, 6.049, 22.008], [4.247, 0.781, 17.869], [6.912, 3.526, 15.935], [0.972, 7.873, 15.569], [7.764, 6.304, 14.429], [6.643, 6.915, 10.963], [3.468, 0.565, 15.637], [1.196, 2.16, 17.191], [8.095, 0.995, 14.538], [8.142, 5.899, 18.038], [1.678, 9.783, 16.022], [7.027, 5.4, 15.076], [3.138, 5.574, 13.85], [8.923, 6.904, 14.932], [2.89, 6.269, 18.168], [7.954, 7.757, 19.818], [8.545, 0.373, 15.701], [0.651, 1.587, 16.053], [6.487, 6.409, 12.223], [9.422, 7.76, 18.191], [8.285, 2.362, 14.522]]}, "structure_after_r2SCAN": {"cell_angstrom": [10.5, 10.5, 29.0], "elements": "O O Si O O Si O Si Si O O O Si O O O O O O O O O O Si O O O O O Si Si O Si Si O O O O Si O O O O Si Si O Si Si Si O O Si Si O Si O O O Si O O O Si O Si O O Si O O O Si O O Hf O O O Hf O Hf O O O O O O Hf O O Hf O O O O O Hf O Hf O Hf O Hf O Hf Hf O Hf Hf Hf O Hf O O Hf O O Hf O Hf O Hf O O O O O O O O Hf Hf O Hf O O O O Hf O Hf O O O Y Y O B O O B B O Y O O O O O O O B Y O", "tags": "10111001000001111011110001100110010111100010001010000010110100100001101012122121121112211211112112221122221222212121212211221221111211122221121211111111111111111111", "positions_angstrom": [[4.993, 2.296, 15.358], [4.267, 9.809, 8.785], [3.842, 0.424, 11.926], [0.07, 3.135, 17.879], [-0.351, 2.584, 13.107], [1.011, 0.326, 6.737], [6.202, 9.382, 6.864], [6.942, 0.166, 12.027], [4.406, 6.244, 7.206], [1.91, 1.123, 5.636], [3.037, 5.492, 7.597], [6.726, 3.792, 5.176], [10.164, 8.204, 6.625], [1.147, 6.4, 9.92], [9.591, 5.007, 13.407], [3.99, 1.682, 12.905], [8.742, 3.806, 11.158], [7.624, 4.59, 7.595], [1.983, 9.047, 10.266], [5.355, 10.295, 11.869], [2.707, 3.274, 14.317], [3.201, 0.793, 10.459], [8.337, 10.475, 7.855], [10.288, 6.881, 9.166], [7.386, 8.302, 8.903], [1.842, 3.909, 9.303], [7.777, 9.442, 11.317], [5.408, 3.419, 7.458], [9.9, 5.67, 8.16], [2.17, 8.59, 11.832], [3.702, 1.998, 14.459], [10.489, 1.35, 7.443], [3.357, 1.663, 6.162], [1.768, 5.001, 10.469], [8.288, 2.269, 6.523], [0.811, 4.415, 11.601], [3.243, 5.17, 11.108], [3.476, 7.633, 11.861], [7.769, 8.048, 10.441], [9.252, 4.658, 5.672], [2.946, 2.609, 7.444], [0.332, 9.541, 6.011], [7.41, 0.414, 13.589], [2.288, 4.052, 7.772], [7.985, 3.82, 6.204], [8.599, 2.178, 9.159], [7.764, 2.788, 10.386], [4.647, 9.438, 7.243], [2.777, 10.139, 9.352], [0.233, 6.815, 5.99], [1.908, 10.267, 7.962], [6.268, 4.406, 8.448], [8.918, 1.454, 7.761], [4.84, 5.424, 5.84], [2.582, 4.78, 14.85], [10.433, 8.205, 8.239], [7.4, 7.106, 13.119], [6.525, 3.712, 9.867], [7.622, 9.087, 7.518], [9.201, 7.246, 10.342], [4.16, 0.255, 6.39], [5.475, 5.844, 8.415], [9.939, 3.91, 12.214], [4.175, 7.852, 6.996], [10.364, 5.351, 6.628], [8.543, 8.26, 6.465], [1.026, 4.237, 6.771], [3.758, 6.125, 12.304], [5.323, 5.939, 12.646], [4.233, 2.712, 5.246], [7.213, 1.576, 11.273], [5.255, 3.833, 5.862], [7.511, 4.869, 19.771], [6.124, 1.348, 23.502], [6.255, 3.244, 19.474], [6.127, 4.848, 23.512], [0.873, 1.346, 23.502], [7.842, 10.435, 18.252], [2.168, 10.088, 23.133], [2.731, 9.924, 12.617], [6.406, 6.586, 19.409], [8.894, 3.096, 21.742], [5.391, 1.365, 19.748], [-0.076, 10.227, 17.612], [7.931, 2.722, 18.506], [8.565, 8.348, 23.554], [6.172, 6.594, 21.55], [3.745, 5.058, 18.017], [4.948, 4.887, 19.877], [6.169, 10.098, 21.544], [1.104, 6.587, 19.401], [3.703, 5.019, 15.976], [2.471, 9.902, 17.598], [-0.202, 8.388, 19.788], [6.173, 3.104, 21.548], [0.909, 7.899, 12.564], [8.944, 4.86, 18.291], [0.921, 6.592, 21.55], [2.171, 3.092, 23.136], [6.125, 8.349, 23.503], [9.066, 1.318, 17.642], [0.971, 5.015, 15.189], [7.42, 10.094, 23.128], [3.641, 10.09, 21.742], [-0.493, 1.346, 22.028], [7.421, 3.094, 23.132], [4.986, 6.673, 17.943], [7.421, 6.595, 23.135], [2.169, 6.59, 23.137], [-0.494, 8.345, 22.029], [3.314, 8.342, 23.56], [6.28, 9.964, 19.416], [3.319, 4.84, 23.562], [2.334, 2.971, 17.354], [4.755, 8.342, 22.032], [2.298, 8.426, 19.737], [3.643, 6.592, 21.749], [9.736, 3.504, 14.845], [0.872, 8.342, 23.505], [-0.49, 4.845, 22.032], [5.071, 9.86, 17.823], [1.153, 10.137, 19.363], [8.565, 1.342, 23.553], [8.892, 10.096, 21.737], [4.96, 8.345, 19.923], [3.313, 1.337, 23.555], [0.923, 3.102, 21.549], [2.396, 1.319, 19.424], [2.297, 4.739, 19.442], [-0.218, 1.327, 19.806], [3.681, 8.332, 18.294], [4.76, 4.844, 22.036], [-0.234, 6.413, 17.954], [1.281, 2.983, 19.561], [5.2, 3.46, 17.743], [3.645, 3.094, 21.749], [0.919, 10.093, 21.546], [8.568, 4.843, 23.556], [4.754, 1.342, 22.03], [-0.215, 4.776, 19.93], [0.262, 6.862, 14.188], [0.876, 4.845, 23.51], [8.606, 4.095, 16.386], [8.893, 6.595, 21.746], [3.987, 1.28, 17.441], [6.376, 4.004, 15.719], [0.978, 8.154, 15.386], [7.704, 6.704, 14.418], [6.584, 7.063, 10.971], [3.029, 0.814, 15.338], [1.062, 2.794, 16.944], [7.838, 1.386, 14.489], [7.718, 6.413, 17.85], [1.247, 10.183, 15.776], [6.856, 5.921, 15.082], [2.809, 5.85, 13.626], [8.926, 7.185, 14.89], [2.482, 6.716, 17.878], [7.467, 8.3, 19.589], [8.505, 1.044, 15.681], [0.542, 2.138, 15.865], [6.422, 6.688, 12.27], [8.965, 8.264, 17.999], [7.719, 2.755, 14.3]]}, "run_times": ["melt and quench of 2 cells with the learned potential PET-MAD, 64 runs (164 atoms): 2,114 to 5,485 s each on 4 vCPUs (AMD EPYC, Intel Xeon).", "r²SCAN relaxation, 128 runs (164 atoms): 118 to 1,173 s each on 16 vCPUs (AMD EPYC, Intel Xeon).", "HSE06 single point, 4 runs (164 atoms): 602 to 1,145 s each on 16 vCPUs (Intel Xeon)."]}